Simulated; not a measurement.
{"formula": "Bi2Se2S", "space_group": "Immm", "property": "Seebeck coefficient against doping and temperature", "of": {"carriers": "electrons"}, "method": {"name": "Boltzmann equation at a constant relaxation time, on HSE06's bands with spin–orbit coupling, as our own script fitted them to its levels and r²SCAN's", "program": "The DFT code and BoltzTraP2 26.3.1", "known_error": "In our tests on five undoped semimetals at 300 K, it had the wrong sign in two, and missed the measured coefficients by 8 to 79 μV/K, while it gave another, Fe₂VAl, a false gap of about 1 eV. In later tests with the DFT code on ScAs and WSi₂, whose bands overlap by over 1 eV, it had the right signs, and missed their small coefficients by up to 7 μV/K. In our tests on 16 doped crystals with gaps under 1 eV in r²SCAN, it missed 66 measured coefficients by 20 μV/K in the median, and nine in ten by under 70."}, "notes": ["BoltzTraP2 interpolated the bands from 724 k-points that symmetry leaves distinct, and misses further points near the edges by about 2 meV.", "The undoped values hang on the gap, and the coefficient above all on the assumption that electrons and holes have the same relaxation time.", "Each mass is that of one parabolic band with as many electrons and the same conductivity or Seebeck coefficient. Those are of the electrons alone, and count the undoped crystal's own among them.", "The values without an axis are for grains of all orientations side by side.", "While one sign of carrier conducts, the coefficient depends on how the relaxation time changes with energy, and not on its length. The second set of values has scattering in proportion to the density of states, which in doped crystals missed measurements by more, nearly always falling short, and sometimes had the wrong sign.", "Doping only moves the Fermi level in the static crystal's bands, which is crude at 10²¹ per cm³. Phonon drag and polarons are left out, and whether the crystal can be so doped or so heated isn't calculated.", "The remaining notes are on the crystal's structure and ground state.", "Without spin–orbit coupling, the gap in r²SCAN+rVV10 of a compound of Pb, Bi or Po can be far wider than the real one, as it is in PbTe and Bi₂Te₃.", "With spin–orbit coupling a gap in r²SCAN+rVV10 is usually too narrow, so it needn't be nearer the real one than the gap without."], "caution": "Some of these results are doubtful; see the notes after them.", "structure": {"cell": {"a": 4.053, "b": 5.861, "c": 12.232}, "sites": [["Bi", "4i", 0, 0, 0.1607], ["Se", "4j", 0.5, 0, 0.3312], ["S", "2b", 0, 0.5, 0.5]], "relaxed_in": "r²SCAN+rVV10", "starting_structure": "a calculated one from the Open Quantum Materials Database"}, "values": {"net_doping_per_cm3": [1e+18, 1e+19, 1e+20, 1e+21], "seebeck_coefficient_microvolt_per_K": {"300 K": [-215, -108, -60, null], "600 K": [-56, -158, -119, null], "900 K": [-64, -110, -166, null]}, "seebeck_coefficient_with_scattering_by_density_of_states_microvolt_per_K": {"300 K": [-162, -44, 2, null], "600 K": [-106, -90, -12, null], "900 K": [-87, -83, -35, null]}, "seebeck_coefficient_by_axis_microvolt_per_K": {"a": {"300 K": [-237, -118, -57, null], "600 K": [-82, -175, -121, null], "900 K": [-35, -93, -172, null]}, "b": {"300 K": [-214, -106, -62, null], "600 K": [-53, -156, -120, null], "900 K": [-71, -114, -167, null]}, "c": {"300 K": [-208, -111, -54, null], "600 K": [-52, -158, -109, null], "900 K": [-39, -88, -154, null]}}, "conductivity_over_relaxation_time_1e18_per_ohm_m_s": {"300 K": [0.44, 3.1, 18, null], "600 K": [1.8, 3.0, 18, null], "900 K": [5.2, 5.7, 18, null]}, "conductivity_over_relaxation_time_by_axis_1e18_per_ohm_m_s": {"a": {"300 K": [0.13, 0.96, 6.5, null], "600 K": [0.53, 0.97, 6.3, null], "900 K": [1.8, 2.0, 6.2, null]}, "b": {"300 K": [1.1, 7.4, 43, null], "600 K": [4.3, 7.2, 43, null], "900 K": [12, 14, 42, null]}, "c": {"300 K": [0.12, 0.84, 5.4, null], "600 K": [0.5, 0.84, 5.0, null], "900 K": [1.5, 1.6, 4.7, null]}}, "undoped_seebeck_coefficient_microvolt_per_K": {"300 K": -28, "600 K": -30, "900 K": -59}, "undoped_seebeck_coefficient_with_scattering_by_density_of_states_microvolt_per_K": {"300 K": -113, "600 K": -104, "900 K": -87}, "undoped_seebeck_coefficient_by_axis_microvolt_per_K": {"a": {"300 K": -118, "600 K": -55, "900 K": -28}, "b": {"300 K": -21, "600 K": -27, "900 K": -66}, "c": {"300 K": -11, "600 K": -26, "900 K": -33}}, "undoped_conductivity_over_relaxation_time_1e18_per_ohm_m_s": {"300 K": 0.2, "600 K": 1.7, "900 K": 5.1}, "undoped_conductivity_over_relaxation_time_by_axis_1e18_per_ohm_m_s": {"a": {"300 K": 0.049, "600 K": 0.51, "900 K": 1.8}, "b": {"300 K": 0.5, "600 K": 4.2, "900 K": 12}, "c": {"300 K": 0.059, "600 K": 0.48, "900 K": 1.5}}, "undoped_carriers_of_each_sign_per_cm3": {"300 K": 2.9e+17, "600 K": 4.1e+18, "900 K": 1.7e+19}, "fermi_level_above_the_conduction_band_bottom_eV": {"300 K": [-0.01, 0.08, 0.27, null], "600 K": [-0.01, 0.05, 0.24, null], "900 K": [0.02, 0.04, 0.2, null]}, "conductivity_mass_in_electron_masses": {"300 K": [0.073, 0.092, 0.15, null], "600 K": [0.1, 0.11, 0.16, null], "900 K": [0.14, 0.14, 0.16, null]}, "seebeck_mass_in_electron_masses": {"300 K": [0.16, 0.18, 0.44, null], "600 K": [0.22, 0.24, 0.48, null], "900 K": [0.37, 0.38, 0.55, null]}, "highest_power_factor_over_relaxation_time_1e10_W_per_m_K2_s": {"300 K": 14, "600 K": 45, "900 K": 81}, "doping_at_that_power_factor_per_cm3": {"300 K": 4e+20, "600 K": 5e+20, "900 K": 5e+20}, "seebeck_coefficient_at_that_power_factor_microvolt_per_K": {"300 K": -46, "600 K": -80, "900 K": -107}, "with_a_coefficient_of_at_least_100_microvolt_per_K": {"highest_power_factor_over_relaxation_time_1e10_W_per_m_K2_s": {"300 K": 3.6, "600 K": 39}, "doping_at_that_power_factor_per_cm3": {"300 K": 7e+18, "600 K": 2e+20}, "seebeck_coefficient_at_that_power_factor_microvolt_per_K": {"300 K": -129, "600 K": -100}}, "gap_of_these_bands_eV": 0.1}, "ground_state": {"method": "r²SCAN+rVV10", "program": "dft", "energy_above_hull_meV_per_atom": 77, "magnetic_order": "none"}, "notes_on_the_results": {"notes": ["The bands are r²SCAN's, corrected by a fit to HSE06's own levels at 68 k-points. Near the edges the fit misses a point that is left out of it by about 7 meV, on average.", "The bands have a gap of 0.10 eV, against a gap of 0.03 eV in r²SCAN with spin–orbit coupling. A narrow gap or an overlap can change much with the method, and these results with it.", "Within 0.3 eV of their bottom, the conduction bands have minima at a point near k = (0, 0.59, 0.01) (2 valleys) and at the zone-boundary point k = (0.5, 0.5, 0) (2 valleys, 0.26 eV higher). Here k is in the reciprocal axes of the conventional cell. Valleys with a barrier of under 15 meV between them count as one.", "The undoped crystal's own electrons and holes change the coefficient by 10 μV/K or more up to 10¹⁸ per cm³ at 300 K, up to 10¹⁹ at 600 K and up to 10¹⁹ at 900 K, and the second set's often at heavier doping and lower temperature too. Those values hang on the gap, and on giving electrons and holes the same relaxation time.", "A null Seebeck coefficient at one doping is where the Fermi level would lie over 0.5 eV beyond the gap, which wasn't calculated.", "The highest power factor is sought among the dopings of 10¹⁷ to 10²¹ per cm³ that give the coefficient the carriers' own sign, and leave the Fermi level within 0.5 eV of the gap. At 300 and 600 K its coefficient is under 100 μV/K in size, so the carriers' own conduction of heat would leave a poor thermoelectric.", "The remaining notes are on the crystal's structure and ground state.", "The crystal's relaxation began in space group Pnnm with 10 atoms in the primitive cell, and ended within 0.03 Å of the higher symmetry of space group Immm.", "The crystal lies 77 meV per atom above another structure of this formula, one built by analogy with a form of Bi₂Te₂S, in space group R-3m."]}, "run_times": {"this_property": ["r²SCAN single point, 2 runs (5 atoms): 7 s (64 k-points) and 9 s (243 k-points) on 4 vCPUs (AMD EPYC).", "r²SCAN single point with band energies, 5 runs (5 atoms, 64 k-points): from 6 s (bands at 17 k-points) to 10 s (bands at 93 k-points) on 4 vCPUs (AMD EPYC), summing to 38 s.", "r²SCAN+SOC single point with band energies, 7 runs (5 atoms, 64 k-points): from 11 s (bands at 130 k-points) to 30 s (bands at 132 k-points) on 16 vCPUs, summing to 2.3 min.", "r²SCAN+SOC single point with band energies, 3 runs (5 atoms, 64 k-points): from 19 s (bands at 6 k-points) to 24 s (bands at 15 k-points) on 4 vCPUs (Intel Xeon), summing to 65 s.", "Gaussian-process model of a hybrid's correction to the bands, 4 runs: 2 s each on 4 vCPUs, summing to 8 s.", "HSE06+SOC single point with band energies, 3 runs (5 atoms, 48 k-points, light settings): from 94 s (bands at 16 k-points) to 1.7 min (bands at 21 k-points) on 16 vCPUs (Intel Xeon), summing to 5.0 min.", "BoltzTraP2, band interpolation and Boltzmann transport (5 atoms, 5 bands, 724 irreducible k-points): 20 s on 4 vCPUs (AMD EPYC).", "BoltzTraP2, band interpolation and search for valleys (5 atoms, 5 bands, 724 irreducible k-points): 17 s on 4 vCPUs (AMD EPYC).", "Together these used 2.1 vCPU-hours."]}}